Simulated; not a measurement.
{"material": "amorphous Ca₂Sc₂O₅ on GaN", "family": "amorphous insulators on GaN and silicon carbide", "design": {"channel": "GaN", "host": "Ca", "guest": "Sc", "share": 0.5, "nitrogen": 0}, "what": "one cell of amorphous Ca₂Sc₂O₅", "formula": "Ca24Sc24O60", "method": "Quenched from the melt with the learned potential PET-MAD, which also gave the vibrations, and relaxed with its cell in r²SCAN (our DFT code). The gap with vibrations is from one snapshot, so its difference from the gap at rest is noisy. A gap is at Γ. It passes over one filled level for every 20 anions, and up to as many empty ones that are spread over fewer than ten atoms. Our DFT code is version 0.2.0, and VASP is version 6.6.1, in our patched build r10. PET-MAD gives forces in two ways, as the gradient of its energy and by a quicker direct prediction, which needn't agree with it. This cell was quenched with the gradient, and the glasses in the method's own check against measurements with the direct forces. The optical permittivity is from r²SCAN in VASP.", "check_against_measurements": {"summary": "Barriers for holes were compared with 18 photoemission values from three groups, mostly of simple oxides on GaN. A change of insulator within one group's values was 0.63 eV off, against 1.03 eV for predicting no change, but among the metal oxides alone it was hardly better than predicting no change. Barriers for electrons failed the same check (1.6 eV off, no better than no change), and oxynitrides, the interface's own dipole and the other properties are unchecked.", "properties": {"barrier for holes": {"bar": "missed, with an error in a change of 0.63 eV, where 0.5 was allowed and predicting no change gives 1.03", "least_change_taken_as_resolved": "0.65 eV"}}, "failed": {"barrier for electrons": "an error in a change of 1.63 eV, against a bar of 0.50 and 1.60 for predicting no change"}}, "known_limit": "Against 12 measured cases on GaN and SiC, ten of this method's conduction edges were within about 0.8 eV, as often high as low. MgO's was about 3 eV too low, and that of an oxide of Al and Ti 1.5 eV too high. So a change in the barrier for electrons between insulators was no better than predicting none.", "caveats": ["By our own rule, a cell is partly crystallised if its cations' strongest Bragg peak is over half a perfect crystal's. Glassy ones have 0.15 to 0.4 of it, and some lie between.", "The hybrid's gaps of these glasses can miss those of real films by about 2 eV either way. Silica's is 9.9 eV against a measured 8.9 (Afanas'ev and Stesmans, 2000), and MgO's barriers on GaN are 2.3 eV for holes and 0.1 for electrons, against a measured 1.2 and 2.8 (Supardan and colleagues, 2019)."], "quench_ps": 14.1, "partly_crystallised": false, "density_g_cm3": 3.232, "optical_permittivity_zz": 3.643, "gap_ev": {"r2scan": 4.001, "hse06": 5.001, "dielectric_dependent_pbe0": 5.954, "dielectric_dependent_pbe0_with_vibrations": 5.746}, "cations": {"Ca": {"anions_around": 5.875, "median_bond_angstrom": 2.353}, "Sc": {"anions_around": 5.25, "median_bond_angstrom": 2.073}}, "largest_force_left_ev_angstrom": 0.046, "structure_from_learned_potential": {"lattice_angstrom": [[11.584, 0.0, 0.0], [0.0, 11.584, 0.0], [0.0, 0.0, 11.584]], "sites_fractional": [["Ca", 0.5394, 0.4287, 0.3197], ["O", 0.48, 0.2768, 0.2235], ["O", 0.9034, 0.5229, 0.3547], ["Ca", 0.2015, 0.095, 0.7532], ["Sc", 0.6437, 0.2923, 0.5762], ["O", 0.7895, 0.3575, 0.2337], ["O", 0.4284, 0.2758, 0.9762], ["Sc", 0.7605, 0.5311, 0.2625], ["O", 0.5599, 0.9566, 0.652], ["O", 0.8432, 0.9879, 0.5076], ["O", 0.2898, 0.8464, 0.063], ["O", 0.8826, 0.7174, 0.5642], ["O", 0.2935, 0.8241, 0.3262], ["O", 0.8147, 0.3084, 0.523], ["Sc", 0.3871, 0.1816, 0.1154], ["Ca", 0.1618, 0.5467, 0.6675], ["Sc", 0.958, 0.4115, 0.2162], ["O", 0.7078, 0.7939, 0.0606], ["Ca", 0.3498, 0.6337, 0.8728], ["Ca", 0.0298, 0.6292, 0.4508], ["O", 0.0029, 0.4783, 0.5806], ["Ca", 0.1257, 0.8261, 0.9574], ["Ca", 0.2788, 0.2904, 0.5595], ["Sc", 0.8013, 0.4673, 0.9808], ["Sc", 0.701, 0.8387, 0.8923], ["Sc", 0.8917, 0.697, 0.7522], ["O", 0.9859, 0.3856, 0.0375], ["Sc", 0.1549, 0.8292, 0.6984], ["O", 0.0873, 0.9531, 0.8228], ["O", 0.6496, 0.5535, 0.9528], ["O", 0.1485, 0.2424, 0.8729], ["O", 0.2779, 0.2296, 0.3736], ["Ca", 0.6485, 0.9263, 0.1886], ["Ca", 0.8092, 0.2068, 0.0953], ["O", 0.3829, 0.0945, 0.5344], ["Sc", 0.3956, 0.9129, 0.9326], ["O", 0.6554, 0.5608, 0.4117], ["O", 0.4086, 0.5732, 0.3312], ["O", 0.4645, 0.7352, 0.4968], ["Sc", 0.6392, 0.5664, 0.7808], ["Ca", 0.5384, 0.417, 0.0514], ["O", 0.0824, 0.2343, 0.6157], ["Ca", 0.2541, 0.4391, 0.3416], ["Ca", 0.0628, 0.5449, 0.9398], ["Sc", 0.8308, 0.8341, 0.4385], ["Sc", 0.1277, 0.1876, 0.2901], ["O", 0.3508, 0.2506, 0.7262], ["Ca", 0.3021, 0.6553, 0.1637], ["O", 0.389, 0.0428, 0.8245], ["O", 0.6549, 0.4547, 0.6499], ["Sc", 0.2981, 0.3257, 0.8647], ["Ca", 0.4796, 0.522, 0.5613], ["Ca", 0.7344, 0.0362, 0.673], ["O", 0.0761, 0.3616, 0.3332], ["Ca", 0.8047, 0.5194, 0.5388], ["O", 0.6188, 0.1439, 0.463], ["O", 0.1842, 0.721, 0.5626], ["O", 0.4983, 0.7831, 0.1946], ["O", 0.1753, 0.6227, 0.3213], ["O", 0.1395, 0.9745, 0.5914], ["O", 0.9891, 0.9277, 0.0677], ["O", 0.6146, 0.1923, 0.7136], ["O", 0.7886, 0.0529, 0.2157], ["O", 0.9343, 0.159, 0.9468], ["O", 0.2185, 0.213, 0.1275], ["O", 0.7026, 0.3199, 0.9791], ["O", 0.1027, 0.6759, 0.074], ["O", 0.0687, 0.6946, 0.7827], ["O", 0.4591, 0.0225, 0.0686], ["Sc", 0.0701, 0.2297, 0.0291], ["Sc", 0.2982, 0.6823, 0.4371], ["O", 0.4776, 0.5963, 0.7388], ["Sc", 0.456, 0.1848, 0.3906], ["Sc", 0.5668, 0.6793, 0.0595], ["Sc", 0.4642, 0.1029, 0.6828], ["O", 0.2282, 0.4832, 0.8448], ["O", 0.9862, 0.1899, 0.1808], ["Sc", 0.9586, 0.0054, 0.2147], ["Sc", 0.5519, 0.6895, 0.3458], ["O", 0.8783, 0.8155, 0.8786], ["O", 0.5211, 0.7954, 0.9108], ["O", 0.2974, 0.8129, 0.7994], ["O", 0.9339, 0.8303, 0.2977], ["O", 0.8716, 0.5382, 0.8381], ["O", 0.4199, 0.5783, 0.0383], ["O", 0.7288, 0.007, 0.8786], ["Ca", 0.5957, 0.1675, 0.9047], ["Ca", 0.5458, 0.9486, 0.4636], ["O", 0.127, 0.0091, 0.281], ["O", 0.6066, 0.5661, 0.1894], ["Sc", 0.9969, 0.0689, 0.5666], ["O", 0.858, 0.5584, 0.1193], ["Ca", 0.4867, 0.7874, 0.6948], ["O", 0.6709, 0.8268, 0.3669], ["Ca", 0.2533, 0.9896, 0.4325], ["Ca", 0.8954, 0.7502, 0.0876], ["Sc", 0.9265, 0.9995, 0.8815], ["Ca", 0.9666, 0.264, 0.7768], ["O", 0.2834, 0.4908, 0.5268], ["O", 0.4421, 0.028, 0.3094], ["O", 0.9916, 0.1595, 0.4178], ["O", 0.9158, 0.0872, 0.7207], ["Ca", 0.7947, 0.1608, 0.3812], ["Sc", 0.991, 0.3288, 0.4931], ["O", 0.4938, 0.3382, 0.4862], ["Sc", 0.3816, 0.9096, 0.1992], ["Ca", 0.1185, 0.805, 0.2369], ["O", 0.7048, 0.7221, 0.7508]]}, "structure_after_r2scan": {"lattice_angstrom": [[11.632, 0.065, -0.105], [0.065, 11.368, 0.088], [-0.105, 0.088, 11.661]], "sites_fractional": [["Ca", 0.5363, 0.4298, 0.3206], ["O", 0.482, 0.2778, 0.2222], ["O", 0.9062, 0.4976, 0.3702], ["Ca", 0.1972, 0.0975, 0.7483], ["Sc", 0.642, 0.2949, 0.5758], ["O", 0.7898, 0.3438, 0.2336], ["O", 0.4303, 0.2789, 0.9739], ["Sc", 0.7654, 0.5179, 0.2715], ["O", 0.5578, 0.9572, 0.6544], ["O", 0.8409, 0.9914, 0.5044], ["O", 0.2888, 0.8499, 0.063], ["O", 0.8793, 0.7153, 0.57], ["O", 0.297, 0.8243, 0.3245], ["O", 0.8129, 0.3067, 0.5266], ["Sc", 0.3905, 0.1832, 0.113], ["Ca", 0.1632, 0.5496, 0.6655], ["Sc", 0.9576, 0.3949, 0.2077], ["O", 0.7082, 0.8007, 0.0645], ["Ca", 0.3537, 0.634, 0.8772], ["Ca", 0.0255, 0.6345, 0.4468], ["O", 0.0055, 0.4735, 0.5871], ["Ca", 0.1205, 0.8314, 0.9627], ["Ca", 0.2711, 0.291, 0.5523], ["Sc", 0.8064, 0.4637, 0.9844], ["Sc", 0.7005, 0.8423, 0.8949], ["Sc", 0.8887, 0.6984, 0.7554], ["O", 0.9834, 0.3848, 0.0294], ["Sc", 0.1521, 0.8298, 0.7009], ["O", 0.0832, 0.9555, 0.8205], ["O", 0.6556, 0.5566, 0.9597], ["O", 0.1467, 0.2479, 0.8656], ["O", 0.2818, 0.2321, 0.3676], ["Ca", 0.6421, 0.9325, 0.193], ["Ca", 0.8125, 0.1942, 0.0874], ["O", 0.3807, 0.09, 0.5299], ["Sc", 0.3936, 0.915, 0.9329], ["O", 0.6591, 0.5551, 0.4151], ["O", 0.4086, 0.5751, 0.33], ["O", 0.4656, 0.7328, 0.4998], ["Sc", 0.6435, 0.5646, 0.7871], ["Ca", 0.5445, 0.4161, 0.0546], ["O", 0.0808, 0.2337, 0.6046], ["Ca", 0.2551, 0.4421, 0.3382], ["Ca", 0.0672, 0.5438, 0.934], ["Sc", 0.8274, 0.8334, 0.4441], ["Sc", 0.1336, 0.1884, 0.2837], ["O", 0.3458, 0.2545, 0.7185], ["Ca", 0.3065, 0.6575, 0.1637], ["O", 0.3865, 0.0468, 0.8227], ["O", 0.6559, 0.4558, 0.6541], ["Sc", 0.2995, 0.3256, 0.8599], ["Ca", 0.4792, 0.5217, 0.5682], ["Ca", 0.7281, 0.0439, 0.6613], ["O", 0.0829, 0.3617, 0.3237], ["Ca", 0.8047, 0.5194, 0.5484], ["O", 0.6183, 0.1412, 0.47], ["O", 0.1839, 0.7265, 0.561], ["O", 0.4985, 0.7826, 0.1958], ["O", 0.1734, 0.6254, 0.3235], ["O", 0.1343, 0.9774, 0.5926], ["O", 0.9987, 0.9162, 0.0952], ["O", 0.6078, 0.1962, 0.7128], ["O", 0.7905, 0.0497, 0.2191], ["O", 0.9364, 0.1564, 0.9403], ["O", 0.2201, 0.2069, 0.1217], ["O", 0.7044, 0.3181, 0.9786], ["O", 0.1081, 0.6698, 0.0701], ["O", 0.0652, 0.6943, 0.7809], ["O", 0.4612, 0.0229, 0.0666], ["Sc", 0.0707, 0.2264, 0.0201], ["Sc", 0.2981, 0.6795, 0.4389], ["O", 0.4805, 0.5928, 0.7464], ["Sc", 0.4559, 0.1833, 0.3903], ["Sc", 0.571, 0.6811, 0.0641], ["Sc", 0.46, 0.1054, 0.6802], ["O", 0.2321, 0.4869, 0.8428], ["O", 0.9891, 0.1952, 0.1743], ["Sc", 0.9595, 0.0028, 0.2328], ["Sc", 0.5547, 0.688, 0.3477], ["O", 0.879, 0.818, 0.8844], ["O", 0.5216, 0.7979, 0.9132], ["O", 0.2965, 0.8139, 0.8003], ["O", 0.9409, 0.8199, 0.3174], ["O", 0.867, 0.5368, 0.8373], ["O", 0.4251, 0.5788, 0.0434], ["O", 0.729, 0.0124, 0.8714], ["Ca", 0.5938, 0.1692, 0.9009], ["Ca", 0.5407, 0.9428, 0.4672], ["O", 0.1285, 0.0092, 0.2911], ["O", 0.6133, 0.5656, 0.1957], ["Sc", 0.9933, 0.0762, 0.559], ["O", 0.8613, 0.5508, 0.1303], ["Ca", 0.4874, 0.7871, 0.7007], ["O", 0.6686, 0.8273, 0.3698], ["Ca", 0.2487, 0.9787, 0.4404], ["Ca", 0.8938, 0.7481, 0.0914], ["Sc", 0.9195, 0.0056, 0.8624], ["Ca", 0.9683, 0.2777, 0.7588], ["O", 0.2833, 0.496, 0.524], ["O", 0.4547, 0.0279, 0.3042], ["O", 0.9837, 0.164, 0.4057], ["O", 0.9099, 0.0958, 0.7113], ["Ca", 0.786, 0.1663, 0.3775], ["Sc", 0.9833, 0.3391, 0.4771], ["O", 0.4919, 0.3389, 0.4856], ["Sc", 0.3816, 0.9113, 0.1994], ["Ca", 0.1195, 0.804, 0.2342], ["O", 0.7033, 0.7254, 0.7552]]}, "run_times": ["r²SCAN and HSE06 on the channel's crystal in our DFT code (4 atoms): 11 s on 16 vCPUs (Intel Xeon).", "melt and quench of the insulator on the channel with PET-MAD, 10 runs (294 atoms): 735 to 2,307 s each on 16 vCPUs (AMD EPYC, Intel Xeon).", "r²SCAN relaxation of the stack in our DFT code, 10 runs (384 atoms): 409 to 1,208 s each on 16 vCPUs (AMD EPYC, Intel Xeon).", "melt, quench and vibrations of the glass with PET-MAD, on its energy's gradient, 6 runs (108 atoms): 1,648 to 3,803 s each on 4 vCPUs (AMD EPYC, Intel Xeon).", "r²SCAN relaxation of the glass in our DFT code, 6 runs (108 atoms): 116 to 347 s each on 16 vCPUs (AMD EPYC, Intel Xeon).", "levels of the glass in our DFT code, once with HSE06 and twice with dielectric-dependent PBE0, 6 runs (108 atoms): 269 to 684 s each on 16 vCPUs (AMD EPYC, Intel Xeon)."]}